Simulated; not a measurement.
{"formula": "RaMnF4", "space_group": "Cmc2_1", "property": "electric field gradients and quadrupole couplings", "method": {"name": "r²SCAN+U (U = 1.7 eV on Mn)", "program": "dft", "known_error": "In our tests on 74 crystals, none a known magnet or with a U, 83 quadrupole couplings lay typically 10% from the measured ones, but small ones can be far off, and in four salts with nearly degenerate d orbitals Fe's Mössbauer splittings were mostly 1.6 to 3 times too large."}, "notes": ["The gradients are for atoms at rest. Vzz is the tensor's principal value of largest size. A coupling is the size of eQVzz/h, for the isotope's tabulated quadrupole moment Q (Stone, IAEA, INDC(NDS)-0833, 2021). A site's number counts its element's sites in the structure's order.", "We haven't compared a gradient at Ra with measurement, so the known error doesn't cover it.", "The gradients are those of the magnetic state, whose order, uneven filling of the orbitals or slight distortion can give a site a gradient or an asymmetry that the structure's symmetry forbids. Where it makes a site's atoms differ, the largest is given. An NQR line leaves out the hyperfine field of that order, which would split it.", "The values leave out spin–orbit coupling.", "The remaining notes are on the crystal's structure and ground state.", "Nearly all the compounds of Ra from which the hull is built are copies of like elements' compounds, so a missing competing phase is likelier than usual.", "In our tests on five chlorides and bromides, the gap in r²SCAN with a U was up to 1.5 eV too narrow. We have tested no fluoride, whose gap may be several eV too narrow.", "r²SCAN+U can choose the wrong magnetic order, or give one to a crystal that really has none."], "structure": {"cell": {"a": 4.338, "b": 15.08, "c": 6.083}, "sites": [["Ra", "4a", 0, 0.1502, 0], ["Mn", "4a", 0, 0.4137, 0.0399], ["F", "4a", 0, 0.0775, 0.553], ["F", "4a", 0, 0.3005, 0.2414], ["F", "4a", 0, 0.3301, 0.7712], ["F", "4a", 0, 0.4677, 0.3696]], "relaxed_in": "r²SCAN+U (U = 1.7 eV on Mn)", "starting_structure": "a guess, made by putting other elements into another crystal's structure, with its cell estimated from like compounds, by learned potentials and a fit to DFT's volumes"}, "values": {"sites": {"Ra": {"Vzz_1e21_V_per_m2": 29.1, "asymmetry": 0.26}, "Mn": {"Vzz_1e21_V_per_m2": 2.26, "asymmetry": 0.73, "Vzz_axis": "along a (towards a neighbouring F)", "isotope": "55Mn", "quadrupole_coupling_size_MHz": 18.0, "highest_NQR_line_MHz": 4.98}, "F1": {"Vzz_1e21_V_per_m2": 5.56, "asymmetry": 0.12}, "F2": {"Vzz_1e21_V_per_m2": 2.85, "asymmetry": 0.15}, "F3": {"Vzz_1e21_V_per_m2": 3.32, "asymmetry": 0.24}, "F4": {"Vzz_1e21_V_per_m2": 4.64, "asymmetry": 0.31}}}, "ground_state": {"method": "r²SCAN+U", "program": "dft", "energy_above_hull_meV_per_atom": 0, "magnetic_order": "antiferromagnetic"}, "notes_on_the_results": {"notes": ["By Löwdin's projections, Mn's d orbitals hold 5.20 electrons, and dxy + dx²−y² − (dxz + dyz)/2 − dz² is +0.01, with z along the axis of Vzz. These counts move charge from anions to cations, so they compare only between sites with like neighbours, and to about 0.03 electron. A positive imbalance makes Vzz more positive, but uneven p orbitals, which aren't counted, often outweigh it."]}, "run_times": {"this_property": ["r²SCAN+U single point with electric field gradients (24 atoms, 120 k-points, spin-polarised): 55 s on 16 vCPUs (Intel Xeon).", "r²SCAN+U single point (24 atoms, 120 k-points, spin-polarised): 70 s on 16 vCPUs (Intel Xeon).", "Together these used 33 vCPU-minutes."]}}